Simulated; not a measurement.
{"property": "binding energies and charge levels of a defect pair", "host": "β-Si₃N₄", "formula": "Si3N4", "space_group": "P6_3/m", "defect": "Al on a site of Si next to a vacancy of N", "symbol": "Al_Si–v_N", "method": "The defects' values and the gaps are calculated by DFT, and not measured. The main ones are the hybrid HSE06's, with PBE0's and r²SCAN's beside them where those were obtained. The program is the DFT code, a plane-wave PAW code, at 420 eV, with one mean-value k-point in each supercell. In every functional the cell is held at r²SCAN's lattice, and the host's sites and the distances between them are r²SCAN's. At each charge r²SCAN relaxed many starts in the small cell (sites, bonds made or broken, spins and random moves), and the best of those in the main cell. HSE06 then relaxed the best few at the charges that might be stable, with further starts where a carrier might settle on one atom. PBE0, whose gap is wider, relaxed HSE06's lowest states again. Charged cells have Kumagai and Oba's correction (Phys. Rev. B 89, 195205), by our own code, with the static permittivity. Band edges are the perfect crystal's in the same functional, a hybrid's from a coarse mesh plus r²SCAN's change to a fine one, and they aren't shifted to the measured gap. As a check of the size, r²SCAN's lowest structures were relaxed again in the large cell. There is no spin–orbit coupling, dispersion term or vibrational energy. Each run's spin is collinear and fixed. Open shells with no net spin were tried only on dangling bonds in a covalent crystal, or where some moments had turned over by themselves. Holes on separate anions were mostly tried only with parallel spins, so their net spin is undecided.", "known_error": "Against 60 measured levels of pairs, most of them in Si and none a deep one in an oxide, this method's HSE06 missed by 0.09 eV on average and by at most 0.42, so close levels or spins may be in the wrong order, and 14 of the 60 came out metastable or at or beyond a band's edge. Against 18 measured binding energies HSE06 missed by 0.21 eV on average and by at most 0.74, nearly always binding too strongly. Other functionals' values weren't checked against measurements. Levels in wide-gap oxides and nitrides are probably less sure, since they move with the share of exact exchange. The large cell moved about 95% of r²SCAN's levels and bindings by 0.09 eV or less, though it tends to move a layered host's further. Searching 61 defects again, with three times the random moves, found a lower state in HSE06 for 5 of them, by 0.2 to 0.5 eV, and at 7 of 183 stable charges.", "definitions": "The two parts are nearest neighbours of their kinds of site, and an interstitial lies beside its partner or on an atom beside it. A binding energy is the separate parts' energy less the pair's, so it's positive where they attract. At a fixed charge the parts share it in the cheapest way that their counted states allow, which may leave a hole (h⁺) or an electron (e⁻) to the crystal. At a given Fermi level each has its own stable charge, and electrons come and go at that level. A neutral defect is the lowest of its neutral state and its charged ones with their carriers given to the crystal, at the band's edge or self-trapped. Each charge has the lowest sites, shape and spin that were found for it, so a level may join states on unlike sites. Levels are thermodynamic. Stable charges, structures and unlabelled values are HSE06's. A level at or just beyond an edge is of a localised state, and may lie inside the real gap, above all where HSE06's is too narrow. Another functional's values are for the same charges, from its own valence band, and may lie outside its own gap. They're left out where no such state was obtained in it, or its lowest isn't counted. A state isn't counted if a carrier has over 30% of its weight spread on the far half of the atoms, so shallow, hydrogen-like levels are missing, and such a donor or acceptor shows as charged across the gap. Nor is one in which the host breaks down at an extreme charge, by joining its anions with more holes than the parts bring or by further atoms leaving their sites, though most that have a milder charge's shape do count, as do most pairs with v_O at +2. Such states weren't searched in full. A state's energy is its cell's less the perfect cell's, with its electrons exchanged at the valence band's top and no reservoir for its atoms. Its nearest atoms are in Å from its middle. An atom's moment is the spin in its share of the cell, which can be a neighbour's dangling bond's. A small v is a vacancy.", "notes_with_values_in_HSE06_unless_they_name_another_method": [], "band_gap_eV": {"HSE06": 5.78, "PBE0": 6.54, "r2SCAN": 4.99}, "binding_energies": {"at_fixed_charge": [{"reaction": "Al_Si(-1) + v_N(+3) → Al_Si–v_N(+2)", "binding_eV": {"HSE06": 2.25, "PBE0": 2.25, "r2SCAN": 2.2, "r2SCAN_in_the_large_cell": 2.23}}, {"reaction": "Al_Si(-1) + v_N(+1) → Al_Si–v_N(0)", "binding_eV": {"HSE06": 1.45, "PBE0": 1.46, "r2SCAN": 1.38, "r2SCAN_in_the_large_cell": 1.39}}, {"reaction": "Al_Si(-1) + v_N(0) → Al_Si–v_N(-1)", "binding_eV": {"HSE06": 0.73, "PBE0": 0.73, "r2SCAN": 0.68, "r2SCAN_in_the_large_cell": 0.68}}, {"reaction": "Al_Si(-1) + v_N(-1) → Al_Si–v_N(-2)", "binding_eV": {"HSE06": -0.19, "PBE0": -0.19, "r2SCAN": -0.25, "r2SCAN_in_the_large_cell": -0.26}}], "by_fermi_level_in_HSE06": [{"fermi_level": "the valence band's top", "reaction": "Al_Si(0) + v_N(+3) + e⁻ → Al_Si–v_N(+2)", "binding_eV": {"HSE06": 1.65}}, {"fermi_level": "mid-gap", "reaction": "Al_Si(-1) + v_N(0) → Al_Si–v_N(0) + e⁻", "binding_eV": {"HSE06": 1.41}}, {"fermi_level": "the conduction band's bottom", "reaction": "Al_Si(-1) + v_N(-3) → Al_Si–v_N(-2) + 2 e⁻", "binding_eV": {"HSE06": -1.28}}], "between_neutral_defects_in_HSE06": {"binding_eV": {"HSE06": 3.7}, "with_their_carriers_in_the_crystal": []}}, "stable_charges_in_HSE06": [2, 0, -1, -2], "charge_transition_levels": [{"transition": "(+2/0)", "above_valence_band_eV": {"HSE06": 0.95, "PBE0": 1.34, "r2SCAN": 0.29, "r2SCAN_in_the_large_cell": 0.33}, "below_conduction_band_in_HSE06_eV": 4.82}, {"transition": "(0/-1)", "above_valence_band_eV": {"HSE06": 3.57, "PBE0": 3.96, "r2SCAN": 2.91, "r2SCAN_in_the_large_cell": 2.92}, "below_conduction_band_in_HSE06_eV": 2.21}, {"transition": "(-1/-2)", "above_valence_band_eV": {"HSE06": 3.92, "PBE0": 4.31, "r2SCAN": 3.4, "r2SCAN_in_the_large_cell": 3.41}, "below_conduction_band_in_HSE06_eV": 1.85}], "levels_of_metastable_charges_between": [{"transition": "(+2/+1)", "above_valence_band_eV": {"HSE06": 1.42, "r2SCAN": 0.66}, "below_conduction_band_in_HSE06_eV": 4.36}, {"transition": "(+1/0)", "above_valence_band_eV": {"HSE06": 0.48, "r2SCAN": -0.07}, "below_conduction_band_in_HSE06_eV": 5.29}], "levels_at_or_just_beyond_an_edge_in_HSE06": [{"transition": "(-2/-3)", "above_valence_band_eV": {"HSE06": 6.14, "r2SCAN": 5.44}, "below_conduction_band_in_HSE06_eV": -0.37}], "parts_alone": {"Al_Si": {"stable_charges_in_HSE06": [0, -1], "charge_transition_levels": [{"transition": "(0/-1)", "above_valence_band_eV": {"HSE06": 0.59, "PBE0": 0.97, "r2SCAN": 0.18, "r2SCAN_in_the_large_cell": 0.17}, "below_conduction_band_in_HSE06_eV": 5.18}]}, "v_N": {"stable_charges_in_HSE06": [3, 1, 0, -1, -2, -3], "charge_transition_levels": [{"transition": "(+3/+1)", "above_valence_band_eV": {"HSE06": 0.55, "PBE0": 0.94, "r2SCAN": -0.11, "r2SCAN_in_the_large_cell": -0.09}, "below_conduction_band_in_HSE06_eV": 5.22}, {"transition": "(+1/0)", "above_valence_band_eV": {"HSE06": 2.85, "PBE0": 3.23, "r2SCAN": 2.21, "r2SCAN_in_the_large_cell": 2.21}, "below_conduction_band_in_HSE06_eV": 2.93}, {"transition": "(0/-1)", "above_valence_band_eV": {"HSE06": 3.01, "PBE0": 3.39, "r2SCAN": 2.47, "r2SCAN_in_the_large_cell": 2.47}, "below_conduction_band_in_HSE06_eV": 2.77}, {"transition": "(-1/-2)", "above_valence_band_eV": {"HSE06": 5.05, "PBE0": 5.44, "r2SCAN": 4.34, "r2SCAN_in_the_large_cell": 4.34}, "below_conduction_band_in_HSE06_eV": 0.73}, {"transition": "(-2/-3)", "above_valence_band_eV": {"HSE06": 5.42, "PBE0": 5.81, "r2SCAN": 4.84, "r2SCAN_in_the_large_cell": 4.86}, "below_conduction_band_in_HSE06_eV": 0.36}], "levels_of_metastable_charges_between": [{"transition": "(+3/+2)", "above_valence_band_eV": {"HSE06": 1.06, "PBE0": 1.45, "r2SCAN": 0.28, "r2SCAN_in_the_large_cell": 0.32}, "below_conduction_band_in_HSE06_eV": 4.71}, {"transition": "(+2/+1)", "above_valence_band_eV": {"HSE06": 0.05, "PBE0": 0.43, "r2SCAN": -0.51, "r2SCAN_in_the_large_cell": -0.51}, "below_conduction_band_in_HSE06_eV": 5.73}]}}, "states": [{"method": "HSE06", "charge": 2, "stable_for_fermi_levels_eV": [0.0, 0.95], "net_spin_μB": 0, "structure": "One Al lies 0.71 Å from a 4-fold site of Si, with 3 N at 1.76 Å. A 3-fold site of N is empty, 2.44 Å from the Al.", "energy_eV": {"HSE06": 484.116}, "of_which_Kumagai_Oba_correction_eV": 0.702, "nearest_atoms": ["Al -0.97 0.74 0.00", "N -1.88 -0.78 0.00", "N -0.43 1.35 1.56", "N -0.43 1.35 -1.56", "Si 0.70 -3.14 0.00", "Si 3.19 0.25 0.00"]}, {"method": "HSE06", "charge": 1, "stable_for_fermi_levels_eV": null, "net_spin_μB": 1, "structure": "One Al lies 0.33 Å from a 4-fold site of Si, with 3 N at 1.77 Å. A 3-fold site of N is empty, 2.06 Å from the Al. Its largest moments, in μB, are 0.27 on Si and 0.27 on Si.", "energy_eV": {"HSE06": 485.535}, "of_which_Kumagai_Oba_correction_eV": 0.15}, {"method": "HSE06", "charge": 0, "stable_for_fermi_levels_eV": [0.95, 3.57], "net_spin_μB": 0, "structure": "One Al lies on a 4-fold site of Si, with 3 N at 1.81 Å. A 3-fold site of N is empty, 1.76 Å from the Al.", "energy_eV": {"HSE06": 486.019}, "of_which_Kumagai_Oba_correction_eV": 0, "nearest_atoms": ["Al -0.13 -0.87 0.00", "Si -1.16 1.91 0.00", "Si 1.66 1.55 0.00", "N -0.95 -1.33 1.54", "N -0.95 -1.33 -1.54", "N 1.56 -1.52 0.00"], "next_state_found": {"method": "HSE06", "higher_by_eV": {"HSE06": 0.39}, "net_spin_μB": 0, "structure": "One Al lies 0.74 Å from a 4-fold site of Si, with 4 N at 1.77 to 2.17 Å. A 3-fold site of N is empty, 2.48 Å from the Al."}}, {"method": "HSE06", "charge": -1, "stable_for_fermi_levels_eV": [3.57, 3.92], "net_spin_μB": 1, "structure": "One Al lies 0.30 Å from a 4-fold site of Si, with 3 N at 1.87 to 1.89 Å. A 3-fold site of N is empty, 1.43 Å from the Al. Its largest moments, in μB, are 0.30 on Si and 0.26 on Si.", "energy_eV": {"HSE06": 489.588}, "of_which_Kumagai_Oba_correction_eV": 0.267, "nearest_atoms": ["Al -0.11 -0.71 0.00", "Si -1.30 1.67 0.00", "Si 1.71 1.31 0.00", "N -0.96 -1.43 1.51", "N -0.96 -1.43 -1.51", "N 1.52 -1.66 0.00"], "next_state_found": {"method": "HSE06", "higher_by_eV": {"HSE06": 0.23}, "net_spin_μB": 1, "structure": "One Al lies on a 4-fold site of Si, with 3 N at 1.86 to 1.87 Å. A 3-fold site of N is empty, 1.51 Å from the Al. Its largest moments, in μB, are 0.33 on Si, 0.23 on Si and 0.11 on Al."}}, {"method": "HSE06", "charge": -2, "stable_for_fermi_levels_eV": [3.92, 5.78], "net_spin_μB": 0, "structure": "One Al lies 0.43 Å from a 4-fold site of Si, with 3 N at 1.91 to 1.95 Å. A 3-fold site of N is empty, 1.31 Å from the Al.", "energy_eV": {"HSE06": 493.512}, "of_which_Kumagai_Oba_correction_eV": 0.951, "nearest_atoms": ["Al 0.52 0.39 0.00", "Si -1.15 -0.81 1.51", "Si -1.15 -0.81 -1.51", "N 2.22 -0.49 0.00", "N 0.78 1.59 1.51", "N 0.79 1.59 -1.52"], "next_state_found": {"method": "HSE06", "higher_by_eV": {"HSE06": 0.25}, "net_spin_μB": 0, "structure": "One Al lies 0.49 Å from a 4-fold site of Si, with 3 N at 1.94 to 2.00 Å and 2 Si at 2.48 to 2.52 Å. A 3-fold site of N is empty, 1.24 Å from the Al."}}, {"method": "HSE06", "charge": -3, "stable_for_fermi_levels_eV": null, "net_spin_μB": 1, "structure": "One Al lies 0.47 Å from a 4-fold site of Si, with 3 N at 1.94 to 1.99 Å and 2 Si at 2.46 Å. A 3-fold site of N is empty, 1.27 Å from the Al. Its largest moments, in μB, are 0.20 on Al, 0.15 on Si and 0.15 on Si.", "energy_eV": {"HSE06": 499.654}, "of_which_Kumagai_Oba_correction_eV": 2.037}, {"method": "HSE06", "charge": -4, "stable_for_fermi_levels_eV": null, "net_spin_μB": 0, "structure": "One Al lies 0.46 Å from a 4-fold site of Si, with 3 N at 1.95 to 1.96 Å and 3 Si at 2.38 to 2.46 Å. A 3-fold site of N is empty, 1.29 Å from the Al. Of the host's other atoms, these have drawn apart: Si–N from 1.73 to 2.66 Å.", "energy_eV": {"HSE06": 505.922}, "of_which_Kumagai_Oba_correction_eV": 3.505}], "search": {"charges_tried": [-4, -3, -2, -1, 0, 1, 2, 3, 4], "r2SCAN_relaxations_in_the_small_cell": 411, "r2SCAN_relaxations_in_the_main_cell": 43, "HSE06_relaxations": 21}, "host_crystal": {"lattice": "relaxed in r²SCAN", "primitive_cell_Å": ["0.0000 0.0000 -2.9056", "3.8027 -6.5865 0.0000", "-7.6055 0.0000 0.0000"], "atoms_Å": ["Si -4.0126 -3.9121 -2.1792", "Si 0.2099 -2.6744 -0.7264", "Si 1.3817 -5.4311 -0.7264", "Si -5.1844 -1.1554 -2.1792", "Si -2.2112 -1.5190 -2.1792", "Si -1.5916 -5.0676 -0.7264", "N -3.8027 -2.1955 -2.1792", "N 0.0000 -4.3910 -0.7264", "N -2.4278 -4.6168 -2.1792", "N -1.3750 -1.9697 -0.7264", "N -4.8211 -4.4109 -0.7264", "N 1.0184 -2.1756 -2.1792", "N 1.4094 -6.3806 -2.1792", "N -5.2121 -0.2059 -0.7264"], "static_permittivity_in_r2SCAN_xx_yy_zz": [7.7, 7.7, 7.7], "supercells": {"small": {"atoms": 84, "nearest_image_Å": 9.6}, "main": {"atoms": 168, "nearest_image_Å": 13.2, "matrix": [[0, 2, 1], [0, 1, -1], [-4, -1, 0]], "k_point": [0.105, -0.188, -0.292]}, "large": {"atoms": 336, "nearest_image_Å": 16.3}}}, "run_times": ["search of many r²SCAN relaxations, four at a time, in the small cell, 14 runs (83 to 84 atoms): 359 to 905 s each on 16 vCPUs (AMD EPYC).", "r²SCAN relaxation, in the main cell, 46 runs: 40 to 167 s each on 8 vCPUs (AMD EPYC, Intel Xeon).", "HSE06 band edges, in the primitive cell (14 atoms): 13 s on 32 vCPUs (AMD EPYC).", "r²SCAN band edges, in the primitive cell, 2 runs (14 atoms): 4 to 16 s each on 32 vCPUs (AMD EPYC).", "HSE06 relaxation, in the main cell, 22 runs: 5 to 12 s each on one H100.", "r²SCAN relaxation, in the large cell: 35 s on 32 vCPUs (AMD EPYC).", "r²SCAN relaxation, in the large cell, 4 runs: 5 to 7 s each on one H100.", "PBE0 relaxation, in the main cell, 5 runs: 5 to 7 s each on one H100.", "PBE0 band edges, in the primitive cell (14 atoms): 11 s on 32 vCPUs (AMD EPYC)."]}